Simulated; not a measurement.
{"formula": "V3CoRu2", "space_group": "Cmmm", "property": "relaxed structure and formation energy", "method": {"name": "r²SCAN", "program": "dft", "known_error": "On magnetic metals in our tests, it missed measured formation enthalpies by 0.08 eV per atom and volumes by 2% on average. Its competing phases and elements may have used any of our builds. Put on one zero, their energies agreed within 0.13 meV per atom in nine of ten, but about one magnetic run in fifty ended in another state."}, "notes": ["The hull is built from a list of measured and predicted phases of these elements, in the same method. Most of those were relaxed by a learned potential and then loosely by DFT, which in a few left the potential's cell as it was.", "In our tests the cohesive energies of 22 transition metals missed by 0.4 eV per atom on average, and a compound carries its elements' errors in proportion.", "The states at the Fermi level are averaged over about 0.1 eV.", "A label such as V1 counts that element's sites, in the structure's order.", "The formation energy is relative to bcc V, ferromagnetic fcc Co (lower in r²SCAN than its usual form) and hcp Ru.", "Our list of phases has no other structure of this formula, so none was compared.", "r²SCAN puts the magnetic metals Cr, Fe and Co too low in energy beside many of their compounds, so one that has been made can seem unstable, most of all where that element is among its competing phases. In our tests, the formation energies of CoSb, Co₂P, Zr₂Co, HfCo₂, FeGe, FeSi and Cr₃Si lay about 0.1 to 0.2 eV per atom above measured ones, but those of Pt's alloys with Cr or Fe (CrPt₃, FePt, FePt₃ and Fe₃Pt) lay about as far below.", "r²SCAN can give a metal moments that are too large, or that the real one lacks, and can choose the wrong order."], "structure": {"cell": {"a": 4.193, "b": 12.597, "c": 5.903}, "sites": [["V", "4k", 0, 0, 0.2477], ["V", "8n", 0, 0.3298, 0.2398], ["Co", "4i", 0, 0.1638, 0], ["Ru", "2b", 0.5, 0, 0], ["Ru", "2c", 0.5, 0, 0.5], ["Ru", "4j", 0, 0.166, 0.5]], "relaxed_in": "r²SCAN", "before_relaxation": {"source": "a calculated one from the Alexandria database", "space_group": "Cmmm", "cell": {"a": 4.211, "b": 12.654, "c": 5.95}, "sites": [["V", "4k", 0, 0, 0.2461], ["V", "8n", 0, 0.3298, 0.2393], ["Co", "4i", 0, 0.165, 0], ["Ru", "2b", 0.5, 0, 0], ["Ru", "2c", 0.5, 0, 0.5], ["Ru", "4j", 0, 0.1657, 0.5]]}}, "values": {"formation_energy_eV_per_atom": -0.269, "energy_above_hull_meV_per_atom": 30, "cohesive_energy_eV_per_atom": 5.49, "band_gap_eV": 0.0, "states_at_fermi_level_per_eV_per_atom": 0.72, "unenhanced_sommerfeld_coefficient_mJ_per_K2_per_mol_of_atoms": 1.7, "density_g_per_cm3": 8.82, "volume_Å3_per_atom": 12.99, "magnetic_order": "antiferromagnetic", "kind_of_order_is_decided_in_this_method": true, "net_moment_μB_per_formula_unit": 0.0, "dimensions_of_bonding": 3, "is_polar": false, "nearest_neighbours_Å": {"V–Co": 2.52, "V–Ru": 2.56}, "neighbours": {"V1": "2 Co at 2.53 Å, 6 Ru (2 at 2.56 and 4 at 2.57 Å) and 6 V (1 at 2.92, 1 at 2.98 and 4 at 3.00 Å)", "V2": "3 Co (1 at 2.52 and 2 at 2.53 Å), 5 Ru (2 at 2.57, 2 at 2.60 and 1 at 2.64 Å) and 6 V at 2.83 to 3.07 Å", "Co": "8 V (2 at 2.52 and 6 at 2.53 Å) and 4 Ru (2 at 2.94 and 2 at 2.95 Å)", "Ru1": "8 V (4 at 2.56 and 4 at 2.57 Å), 4 Co at 2.94 Å and 2 Ru at 2.95 Å", "Ru2": "8 V (4 at 2.57 and 4 at 2.64 Å) and 6 Ru (2 at 2.95 and 4 at 2.96 Å)", "Ru3": "8 V (4 at 2.57 and 4 at 2.60 Å), 2 Co at 2.95 Å and 4 Ru (2 at 2.96 and 2 at 2.98 Å)"}, "shortest_distances_of_other_pairs_Å": {"Co–Co": 3.02}, "lowest_mixture_of_other_formulas": [{"formula": "V5Ru3", "space_group": "Cmmm", "share_of_atoms": 0.75, "formation_energy_eV_per_atom": -0.367, "structure_is_from": "Alexandria"}, {"formula": "Co", "share_of_atoms": 0.167}, {"formula": "V3Ru5", "space_group": "Pbam", "share_of_atoms": 0.083, "formation_energy_eV_per_atom": -0.29, "structure_is_by_analogy": true}], "energy_above_that_mixture_meV_per_atom": 30}, "notes_on_the_results": {"notes": ["DFT reaches this structure both by itself and after a learned potential has taken the relaxation's first steps. No distortion of lower symmetry was looked for, except any that an order of spins or orbitals brings, so the crystal may be unstable against one."]}, "run_times": {"relaxation_and_ground_state": ["The learned potential PET-OMat, first guess at the structure, which DFT may not use (12 atoms): 12 s on 4 vCPUs (AMD EPYC).", "r²SCAN single point, 3 runs (12 atoms): from 8 s (320 k-points, light settings) to 11 s (72 k-points, spin-polarised) on 4 vCPUs (AMD EPYC), summing to 29 s.", "r²SCAN single point, 63 runs (spin-polarised): from 6 s (12 atoms, 320 k-points, light settings) to 2.1 min (24 atoms, 192 k-points, light settings) on 16 vCPUs, summing to 27 min.", "r²SCAN relaxation, 3 runs (spin-polarised): from 6 s (12 atoms, 120 k-points, 4 steps) to 72 s (24 atoms, 162 k-points, 4 steps) on 16 vCPUs, summing to 1.8 min.", "r²SCAN single point, 3 runs (12 atoms, 320 k-points, spin-polarised, light settings): 64 s to 3.2 min each on 16 vCPUs, summing to 5.6 min.", "r²SCAN single point with band energies (24 atoms, 288 k-points, bands at 150 k-points, spin-polarised): 55 s on 16 vCPUs (AMD EPYC).", "Together these used 9.5 vCPU-hours."]}}